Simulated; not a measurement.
{"material": "amorphous SiO₂/largely crystalline HfO₂ with an oxide layer of 50% Nb and 50% Tl", "family": "dipole layers between amorphous silica and largely crystalline hafnia", "design": {"dopant": "Nb", "codopant": "Tl", "share": 50}, "added_cations_1e14_per_cm2": {"Nb": 3.63, "Tl": 3.63}, "method": "Learned potentials made this structure. NEP89 quenched the two films, and PET-MAD relaxed them, and then, with every mass set to 25 u, melted the middle of the stack at 5000 K, held it at 3200 K for 4.5 ps, cooled it to 1400 K in 9 ps and then to 100 K, and relaxed it. r²SCAN at 500 eV (PAW, Γ point, dipole correction) then relaxed it for up to 12 steps, towards 0.12 eV/Å. Atoms tagged 0 stayed where the potentials put them, and those tagged 2 moved as one body. The undoped stacks' and crystalline oxides' values were calculated beforehand in the DFT code, with the same PAW files. A threshold shift is the vacuum step of a blank, which is the same stack with a layer of HfO₂, less this stack's.", "check_against_measurements": "This method missed its check: for six elements, differences between mean shifts were 0.32 V off, where 0.25 was allowed and predicting no change gives 0.44. That supports a large change's direction, and not its size. The other quantities are unchecked. No measured shift was compared for Nb. No measured shift was compared for Tl.", "limits": "There is no silicon channel, gate metal or fixed charge, and the layer was put at the interface by hand. The potentials have no explicit long-range electrostatics. PET-MAD's energies favour large dipoles more than r²SCAN's do, so it probably exaggerates differences between layers. The slab's free faces can set its gap. The melt's height is fixed by an assumed volume for each oxide, which the added thickness mostly repeats.", "note": "This is one small glass. Its step scatters from glass to glass by 0.6 to 1.2 V, depending on the layer, so only the mean of many is a prediction. A state's shares are as the DFT code divides it among the atoms, and another division would give other shares.", "zero_of_the_shifts": "The blank only adds HfO₂ to HfO₂, which should shift nothing, yet its vacuum step lies 0.26 ± 0.05 V from that of the stack with no layer, for an unknown cause. So the zero of these shifts is unsure by about that much, and those from the blank were mostly more negative than the measured ones.", "threshold_shift_of_all_cells_V": {"mean": -0.577, "standard_error": 0.077, "cells": 125, "mean_from_the_stack_with_no_layer": -0.313}, "r2SCAN": {"vacuum_step_hafnia_less_silica_eV": -0.52, "slab_gap_eV": 3.49, "highest_filled_state_shares": {"O": 0.85, "Si": 0.0, "Hf": 0.04, "Tl": 0.1, "Nb": 0.01}, "lowest_empty_state_shares": {"O": 0.32, "Si": 0.02, "Hf": 0.02, "Tl": 0.1, "Nb": 0.54}, "threshold_shift_V": -1.304, "largest_force_left_eV_per_angstrom": 0.111, "dopants": {"Nb": {"effective_coordination_number": 4.5, "oxygen_bond_angstrom": 1.913, "share_of_its_oxygens_on_Si": 0.39, "share_of_its_oxygens_on_Hf": 0.44}, "Tl": {"effective_coordination_number": 2.89, "oxygen_bond_angstrom": 2.615, "share_of_its_oxygens_on_Si": 0.4, "share_of_its_oxygens_on_Hf": 0.4}}, "Si_O_Si_bridges": 43, "oxygens_on_one_Si": 10, "O_O_bonds": 0}, "structure_from_the_learned_potentials": {"cell_angstrom": [10.5, 10.5, 30.0], "elements": "O Si O O O O O O Si Si O O O Si O O O Si O O Si O O O Si Si O Si Si Si Si O O O O O O Si Si O Si O Si O O O O O Si Si O O O Si O O O Si O O Si O Si O O Si Si O O O O O Hf O O O Hf O O O O O O O O O Hf O Hf O O O O O O O Hf O O O O O Hf O Hf O O O Hf O Hf Hf Hf O O O Hf O Hf Hf O O O Hf Hf O Hf O Hf O O Hf O O O Hf O Hf Hf Hf O Hf O O Tl O Tl Nb Tl Nb O O O O O Nb O O Nb O O O Tl O", "tags": "11000011000111110101000110110001100010001001010111000100100101010110100021211122221122221212212211122111121222221212111121122122212211111212211111111111111111111111", "positions_angstrom": [[9.395, 3.741, 12.355], [0.857, 1.201, 9.606], [7.84, 9.416, 5.966], [8.157, 5.403, 7.756], [1.144, 0.239, 6.213], [3.814, 4.537, 5.954], [6.981, 8.568, 10.38], [6.967, 0.804, 9.938], [5.002, 1.686, 6.489], [2.759, 5.348, 6.916], [5.724, 2.92, 5.743], [0.319, 8.5, 15.397], [4.699, 10.104, 10.389], [3.846, 0.948, 10.834], [7.008, 4.616, 11.833], [6.156, 7.096, 12.326], [7.448, 3.324, 9.264], [8.576, 4.957, 11.614], [1.737, 1.59, 8.335], [4.789, 5.901, 15.692], [8.158, 5.497, 6.128], [0.932, 2.723, 6.015], [3.029, 6.828, 6.335], [9.214, 5.004, 10.123], [9.448, 9.826, 12.024], [9.995, 9.21, 9.019], [9.826, 8.935, 10.634], [10.196, 2.296, 12.044], [6.322, 9.556, 6.532], [4.019, 7.942, 6.95], [8.679, 4.283, 8.806], [5.159, 5.65, 10.341], [8.635, 6.6, 11.921], [1.177, 5.092, 6.815], [6.14, 9.698, 8.15], [0.122, 8.522, 5.97], [9.236, 0.929, 11.955], [4.744, 5.787, 8.812], [5.435, 4.437, 6.197], [9.903, 0.354, 9.068], [5.695, 5.587, 11.878], [5.652, 0.36, 5.872], [0.051, 3.935, 6.593], [6.06, 5.376, 18.369], [9.838, 3.474, 7.988], [4.837, 2.236, 10.38], [8.956, 8.503, 8.006], [2.232, 0.678, 10.467], [0.509, 9.882, 14.567], [6.22, 2.168, 9.415], [4.578, 7.365, 8.387], [5.369, 8.294, 6.119], [9.338, 4.465, 5.639], [7.49, 7.831, 11.772], [8.583, 6.984, 5.728], [2.973, 9.179, 6.86], [0.25, 2.405, 10.501], [1.333, 9.26, 6.817], [5.412, 1.902, 8.034], [4.634, 5.072, 12.926], [9.041, 8.372, 6.384], [3.781, 1.145, 12.448], [1.845, 1.586, 6.716], [8.111, 9.079, 12.596], [5.596, 4.886, 7.76], [1.047, 4.588, 16.881], [6.197, 9.864, 9.748], [3.397, 1.702, 6.306], [0.179, 9.458, 13.0], [3.217, 5.222, 8.499], [0.969, 8.95, 8.374], [6.674, 5.241, 5.499], [6.478, 7.775, 24.075], [8.419, 6.708, 16.971], [10.434, 6.036, 24.448], [8.924, 4.348, 19.006], [8.397, 9.544, 19.065], [9.353, 2.515, 20.876], [2.376, 9.532, 24.496], [5.181, 9.524, 24.445], [2.695, 4.277, 22.672], [10.475, 4.288, 22.485], [2.303, 0.5, 19.362], [9.838, 0.896, 18.839], [2.377, 6.027, 24.49], [7.951, 0.778, 22.684], [6.477, 0.775, 24.072], [7.623, 9.529, 24.501], [0.147, 4.328, 20.308], [10.482, 0.779, 22.488], [10.062, 0.545, 15.149], [10.427, 2.54, 24.439], [2.7, 0.777, 22.68], [8.341, 2.321, 17.209], [5.232, 7.769, 22.487], [7.953, 7.782, 22.691], [10.225, 1.664, 16.756], [3.402, 9.649, 17.188], [6.934, 8.139, 19.286], [5.224, 4.274, 22.479], [2.371, 2.531, 24.49], [1.332, 5.938, 20.382], [5.277, 1.044, 20.217], [7.101, 0.531, 19.387], [2.645, 2.465, 18.781], [10.483, 7.793, 22.496], [1.125, 4.07, 18.422], [7.947, 4.283, 22.678], [3.815, 6.026, 22.962], [7.618, 2.529, 24.49], [9.065, 6.032, 22.975], [1.227, 4.281, 24.068], [4.264, 5.749, 17.614], [5.23, 0.771, 22.484], [9.408, 9.591, 20.805], [5.18, 6.02, 24.44], [5.296, 7.588, 20.379], [1.342, 2.566, 20.404], [0.393, 7.619, 20.453], [7.943, 6.149, 19.168], [5.176, 2.527, 24.437], [4.03, 7.476, 18.681], [1.513, 9.259, 20.745], [1.233, 7.782, 24.078], [1.228, 0.781, 24.073], [4.08, 6.041, 20.895], [3.816, 9.528, 22.967], [7.623, 6.025, 24.499], [9.06, 2.532, 22.965], [6.616, 5.958, 20.696], [10.433, 9.54, 24.459], [3.811, 2.528, 22.961], [1.63, 1.779, 17.221], [6.516, 2.848, 20.146], [4.438, 9.533, 20.45], [8.227, 2.38, 19.211], [2.478, 6.669, 13.987], [6.473, 4.276, 24.067], [0.564, 0.63, 20.495], [9.069, 9.532, 22.979], [2.701, 7.78, 22.683], [5.21, 4.388, 20.344], [9.454, 7.623, 18.993], [9.297, 6.045, 20.872], [8.043, 4.424, 15.685], [4.514, 1.496, 18.495], [1.228, 7.03, 11.861], [2.806, 9.2, 18.78], [5.766, 0.811, 16.509], [2.724, 1.752, 13.906], [4.05, 2.574, 20.853], [0.49, 6.096, 16.828], [1.217, 8.294, 18.339], [2.031, 10.463, 14.514], [2.628, 4.809, 16.391], [3.434, 5.244, 14.469], [2.54, 3.696, 13.883], [0.07, 3.592, 16.047], [9.979, 7.726, 16.989], [9.079, 9.444, 17.216], [3.949, 1.849, 15.182], [3.828, 4.204, 18.794], [4.018, 8.871, 14.845], [0.854, 1.988, 13.071]]}, "structure_after_r2SCAN": {"cell_angstrom": [10.5, 10.5, 30.0], "elements": "O Si O O O O O O Si Si O O O Si O O O Si O O Si O O O Si Si O Si Si Si Si O O O O O O Si Si O Si O Si O O O O O Si Si O O O Si O O O Si O O Si O Si O O Si Si O O O O O Hf O O O Hf O O O O O O O O O Hf O Hf O O O O O O O Hf O O O O O Hf O Hf O O O Hf O Hf Hf Hf O O O Hf O Hf Hf O O O Hf Hf O Hf O Hf O O Hf O O O Hf O Hf Hf Hf O Hf O O Tl O Tl Nb Tl Nb O O O O O Nb O O Nb O O O Tl O", "tags": "11000011000111110101000110110001100010001001010111000100100101010110100021211122221122221212212211122111121222221212111121122122212211111212211111111111111111111111", "positions_angstrom": [[9.417, 3.729, 12.347], [0.865, 1.192, 9.614], [7.84, 9.416, 5.966], [8.157, 5.403, 7.756], [1.144, 0.239, 6.213], [3.814, 4.537, 5.954], [6.978, 8.558, 10.373], [6.97, 0.795, 9.929], [5.002, 1.686, 6.489], [2.759, 5.348, 6.916], [5.724, 2.92, 5.743], [0.338, 8.446, 15.414], [4.698, 10.088, 10.379], [3.846, 0.932, 10.841], [7.021, 4.606, 11.823], [6.156, 7.077, 12.316], [7.448, 3.324, 9.264], [8.59, 4.948, 11.622], [1.737, 1.59, 8.335], [4.871, 5.795, 15.72], [8.158, 5.497, 6.128], [0.932, 2.723, 6.015], [3.029, 6.828, 6.335], [9.21, 4.999, 10.122], [9.447, 9.811, 12.033], [9.995, 9.21, 9.019], [9.829, 8.936, 10.632], [10.227, 2.282, 12.059], [6.322, 9.556, 6.532], [4.019, 7.942, 6.95], [8.679, 4.283, 8.806], [5.173, 5.635, 10.331], [8.636, 6.594, 11.92], [1.177, 5.092, 6.815], [6.14, 9.698, 8.15], [0.122, 8.522, 5.97], [9.261, 0.916, 11.967], [4.744, 5.787, 8.812], [5.435, 4.437, 6.197], [9.903, 0.354, 9.068], [5.699, 5.563, 11.877], [5.652, 0.36, 5.872], [0.051, 3.935, 6.593], [6.118, 5.36, 18.422], [9.838, 3.474, 7.988], [4.841, 2.22, 10.382], [8.956, 8.503, 8.006], [2.236, 0.654, 10.453], [0.513, 9.831, 14.596], [6.219, 2.162, 9.422], [4.578, 7.365, 8.387], [5.369, 8.294, 6.119], [9.338, 4.465, 5.639], [7.488, 7.817, 11.769], [8.583, 6.984, 5.728], [2.973, 9.179, 6.86], [0.265, 2.398, 10.506], [1.333, 9.26, 6.817], [5.412, 1.902, 8.034], [4.628, 5.039, 12.906], [9.041, 8.372, 6.384], [3.788, 1.096, 12.448], [1.845, 1.586, 6.716], [8.092, 9.079, 12.583], [5.596, 4.886, 7.76], [1.093, 4.558, 16.917], [6.197, 9.857, 9.752], [3.397, 1.702, 6.306], [0.149, 9.412, 13.03], [3.217, 5.222, 8.499], [0.969, 8.95, 8.374], [6.674, 5.241, 5.499], [6.559, 7.741, 24.118], [8.484, 6.655, 17.038], [10.515, 6.002, 24.492], [8.985, 4.312, 19.07], [8.45, 9.504, 19.11], [9.429, 2.452, 20.91], [2.457, 9.498, 24.539], [5.262, 9.49, 24.488], [2.776, 4.243, 22.715], [10.556, 4.254, 22.528], [2.326, 0.469, 19.352], [9.907, 0.866, 18.847], [2.458, 5.993, 24.533], [8.031, 0.744, 22.727], [6.557, 0.742, 24.115], [7.703, 9.495, 24.545], [0.218, 4.293, 20.352], [10.562, 0.745, 22.531], [10.102, 0.514, 15.19], [10.508, 2.506, 24.482], [2.781, 0.743, 22.724], [8.392, 2.306, 17.25], [5.312, 7.735, 22.53], [8.034, 7.748, 22.734], [10.279, 1.647, 16.793], [3.452, 9.605, 17.216], [6.998, 8.107, 19.355], [5.305, 4.24, 22.522], [2.451, 2.498, 24.534], [1.394, 5.905, 20.414], [5.344, 1.015, 20.262], [7.163, 0.491, 19.45], [2.7, 2.427, 18.796], [10.564, 7.759, 22.539], [1.172, 4.026, 18.453], [8.028, 4.249, 22.722], [3.896, 5.992, 23.005], [7.699, 2.495, 24.533], [9.146, 5.998, 23.018], [1.308, 4.247, 24.112], [4.335, 5.699, 17.654], [5.311, 0.737, 22.527], [9.476, 9.576, 20.842], [5.261, 5.986, 24.484], [5.348, 7.551, 20.421], [1.415, 2.534, 20.432], [0.459, 7.588, 20.499], [8.009, 6.117, 19.237], [5.256, 2.493, 24.481], [4.09, 7.43, 18.713], [1.58, 9.23, 20.774], [1.314, 7.748, 24.122], [1.308, 0.747, 24.116], [4.144, 6.001, 20.928], [3.897, 9.494, 23.01], [7.704, 5.991, 24.543], [9.141, 2.498, 23.008], [6.676, 5.92, 20.748], [10.513, 9.506, 24.502], [3.892, 2.494, 23.004], [1.699, 1.772, 17.195], [6.575, 2.815, 20.17], [4.489, 9.498, 20.488], [8.285, 2.346, 19.256], [2.531, 6.609, 14.078], [6.554, 4.242, 24.11], [0.617, 0.605, 20.531], [9.15, 9.498, 23.022], [2.782, 7.746, 22.727], [5.268, 4.348, 20.39], [9.509, 7.602, 19.046], [9.372, 6.023, 20.918], [8.088, 4.435, 15.758], [4.57, 1.438, 18.54], [1.266, 7.032, 12.041], [2.865, 9.17, 18.814], [5.851, 0.683, 16.59], [2.767, 1.662, 13.955], [4.12, 2.542, 20.893], [0.547, 6.068, 16.879], [1.262, 8.277, 18.362], [2.045, 10.372, 14.508], [2.676, 4.768, 16.434], [3.502, 5.179, 14.524], [2.628, 3.595, 14.0], [0.109, 3.578, 16.072], [10.034, 7.697, 17.045], [9.098, 9.393, 17.251], [4.049, 1.656, 15.169], [3.901, 4.151, 18.814], [4.063, 8.836, 14.893], [0.893, 1.976, 13.071]]}, "run_times": ["melt and quench of 2 cells with the learned potential PET-MAD, 64 runs (164 atoms): 2,164 to 11,485 s each on 4 vCPUs (AMD EPYC, Intel Xeon).", "r²SCAN relaxation, 126 runs (164 atoms): 118 to 1,470 s each on 16 vCPUs (AMD EPYC, Intel Xeon).", "HSE06 single point, 4 runs (164 atoms): 446 to 1,003 s each on 16 vCPUs (AMD EPYC, Intel Xeon)."]}